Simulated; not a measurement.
{"formula": "CaIn2O4", "space_group": "Cmcm", "property": "Seebeck coefficient against doping and temperature", "of": {"carriers": "holes"}, "method": {"name": "Boltzmann equation at a constant relaxation time, on HSE06's bands with spin–orbit coupling, as our own script fitted them to its levels and r²SCAN's", "program": "The DFT code and BoltzTraP2 26.3.1", "known_error": "In our only tests with gaps over 1 eV in r²SCAN, on three oxides and TiCoSb, whose gaps reach 2.2 eV, it fell short of all 14 measured coefficients, typically by a third. Our checks add no k-points between the lines that a note describes, so a value can occasionally be off by several times what they show, above all where many bands cross near an edge, as in a supercell."}, "notes": ["Each mass is that of one parabolic band with as many holes and the same conductivity or Seebeck coefficient.", "The values without an axis are for grains of all orientations side by side.", "While one sign of carrier conducts, the coefficient depends on how the relaxation time changes with energy, and not on its length. The second set of values has scattering in proportion to the density of states, which in doped crystals missed measurements by more, nearly always falling short, and sometimes had the wrong sign.", "Doping only moves the Fermi level in the static crystal's bands, which is crude at 10²¹ per cm³. Phonon drag and polarons are left out, and whether the crystal can be so doped or so heated isn't calculated.", "The remaining notes are on the crystal's structure and ground state.", "The gap of an oxide of Zn, Cd, In or tetravalent Sn in r²SCAN is often half the real one."], "caution": "Some of these results are doubtful; see the notes after them.", "structure": {"cell": {"a": 3.201, "b": 10.573, "c": 10.459}, "sites": [["Ca", "4c", 0, 0.1118, 0.25], ["In", "8f", 0, 0.3659, 0.0725], ["O", "4a", 0, 0, 0], ["O", "4c", 0, 0.4568, 0.25], ["O", "8f", 0, 0.2727, 0.6125]], "relaxed_in": "r²SCAN", "starting_structure": "a guess, made by putting other elements into another crystal's structure, and relaxing or resizing it with learned potentials"}, "values": {"net_doping_per_cm3": [1e+18, 1e+19, 1e+20, 1e+21], "seebeck_coefficient_microvolt_per_K": {"300 K": [654, 457, 275, 138], "600 K": [787, 589, 392, 208], "900 K": [839, 640, 443, 249]}, "seebeck_coefficient_with_scattering_by_density_of_states_microvolt_per_K": {"300 K": [531, 334, 147, 41], "600 K": [669, 471, 276, 113], "900 K": [747, 549, 352, 170]}, "seebeck_coefficient_by_axis_microvolt_per_K": {"a": {"300 K": [678, 481, 295, 142], "600 K": [809, 610, 414, 228], "900 K": [873, 674, 476, 284]}, "b": {"300 K": [585, 388, 202, 65], "600 K": [735, 537, 343, 182], "900 K": [848, 650, 454, 277]}, "c": {"300 K": [666, 469, 287, 145], "600 K": [789, 591, 394, 206], "900 K": [830, 632, 434, 238]}}, "conductivity_over_relaxation_time_1e18_per_ohm_m_s": {"300 K": [0.017, 0.17, 1.6, 13], "600 K": [0.012, 0.12, 1.2, 11], "900 K": [0.0093, 0.093, 0.92, 8.7]}, "conductivity_over_relaxation_time_by_axis_1e18_per_ohm_m_s": {"a": {"300 K": [0.006, 0.06, 0.6, 5.5], "600 K": [0.005, 0.05, 0.5, 4.8], "900 K": [0.0045, 0.045, 0.45, 4.4]}, "b": {"300 K": [0.0084, 0.083, 0.72, 3.2], "600 K": [0.0034, 0.034, 0.32, 2.4], "900 K": [0.0024, 0.024, 0.23, 2.1]}, "c": {"300 K": [0.035, 0.35, 3.4, 30], "600 K": [0.027, 0.27, 2.7, 25], "900 K": [0.021, 0.21, 2.1, 20]}}, "fermi_level_below_the_valence_band_top_eV": {"300 K": [-0.12, -0.06, 0.01, 0.09], "600 K": [-0.33, -0.21, -0.09, 0.05], "900 K": [-0.56, -0.38, -0.2, -0.01]}, "conductivity_mass_in_electron_masses": {"300 K": [1.7, 1.7, 1.8, 2.2], "600 K": [2.4, 2.4, 2.4, 2.6], "900 K": [3.0, 3.0, 3.1, 3.2]}, "seebeck_mass_in_electron_masses": {"300 K": [3.5, 3.5, 3.9, 5.4], "600 K": [4.9, 4.9, 4.9, 5.1], "900 K": [4.8, 4.8, 4.8, 4.8]}, "highest_power_factor_over_relaxation_time_1e10_W_per_m_K2_s": {"300 K": 25, "600 K": 46, "900 K": 54}, "doping_at_that_power_factor_per_cm3": {"300 K": 1e+21, "600 K": 1e+21, "900 K": 1e+21}, "seebeck_coefficient_at_that_power_factor_microvolt_per_K": {"300 K": 138, "600 K": 208, "900 K": 249}, "gap_of_these_bands_eV": 3.18}, "ground_state": {"method": "r²SCAN", "program": "dft", "energy_above_hull_meV_per_atom": 14, "magnetic_order": "none"}, "notes_on_the_results": {"notes": ["The bands are r²SCAN's, corrected by a fit to HSE06's own levels at 41 k-points. Near the edges the fit misses a point that is left out of it by about 7 meV, on average.", "The bands have a gap of 3.18 eV, against a gap of 2.36 eV in r²SCAN with spin–orbit coupling.", "Within 0.3 eV of their top, the valence bands have maxima at the zone-boundary point k = (0, 1, 0) (one valley), at the zone-boundary point k = (0.5, 0.5, 0) (2 valleys, 0.06 eV lower) and at a point near k = (0.21, 0.14, 0.5) (2 valleys, 0.23 eV lower). Here k is in the reciprocal axes of the conventional cell. Valleys with a barrier of under 15 meV between them count as one. Where two bands cross, the interpolation can make the crossing look like a valley.", "The sums count the calculated bands' states within 1.2 eV of the band edges, with BoltzTraP2's limit on the Fermi function's argument (fd._FD_XMAX) set to 60. For the second set, our script finds the mean squared velocity at each energy in bins of 0.005 meV, on up to eight randomly shifted k-meshes.", "BoltzTraP2 interpolated the bands from 767 k-points that symmetry leaves distinct, and misses further points near the edges by about 2 meV. The crystal's lattice planes lie up to 10.5 Å apart, so each k-point near a band edge was put on a line of 12 across the zone, at right angles to those planes. As a check, the sums were repeated with lines of half as many, and with a Fourier series that is smoother from one line to the next, each time with other random shifts. That changes the given tables of Seebeck coefficients and conductivities by 3% or less, with a coefficient's size taken as at least 86 μV/K and at most 500.", "The highest power factor is sought among the dopings of 10¹⁷ to 10²¹ per cm³ that give the coefficient the carriers' own sign, and leave the Fermi level within 0.5 eV of the gap. At 300, 600 and 900 K it is still rising at one of those limits.", "The remaining notes are on the crystal's structure and ground state.", "The crystal lies 14 meV per atom above another structure of this formula, one built by analogy with a form of SrIn₂O₄, in space group Pnma."]}, "run_times": {"this_property": ["r²SCAN+SOC single point with band energies, 7 runs (14 atoms, 80 k-points): from 10 s (bands at 4 k-points) to 36 s (bands at 121 k-points) on 16 vCPUs (AMD EPYC), summing to 2.5 min.", "Gaussian-process model of a hybrid's correction to the bands, 3 runs: 2 to 3 s each on 4 vCPUs (AMD EPYC), summing to 7 s.", "HSE06+SOC single point with band energies, 2 runs (14 atoms, 24 k-points, light settings): 67 s (bands at 12 k-points) and 85 s (bands at 18 k-points) on 16 vCPUs (AMD EPYC).", "r²SCAN+SOC single point with band energies, 4 runs (14 atoms, 80 k-points, bands at 119 k-points): 25 to 43 s each on 16 vCPUs (Intel Xeon), summing to 2.5 min.", "BoltzTraP2, band interpolation and Boltzmann transport, 3 runs (14 atoms, 14 bands): from 29 s to 40 s (both of those: 767 irreducible k-points) on 4 vCPUs (AMD EPYC), summing to 1.7 min.", "BoltzTraP2, band interpolation and search for valleys (14 atoms, 14 bands, 297 irreducible k-points): 4 s on 4 vCPUs (AMD EPYC).", "Together these used 2.1 vCPU-hours."]}}